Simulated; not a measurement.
{"formula": "RaLa2PtO5", "space_group": "P4/mbm", "property": "spin–orbit splittings at the band edges", "method": {"name": "r²SCAN with spin–orbit coupling", "program": "dft", "known_error": "In our tests on 11 semiconductors with no atom heavier than tellurium, r²SCAN's split-off energies were typically 5% under the measured ones (in Carrier and Wei, arXiv:cond-mat/0403409), while its gaps are usually too narrow, and its spin splittings have had only one test against measurement (Sakano et al., arXiv:1205.3005)."}, "notes": ["The bands, and so the gap, were made self-consistent with spin–orbit coupling, with no atom moved.", "The crystal has an inversion, which with time reversal keeps every level twofold, so no band's spins are split.", "The remaining notes are on the crystal's structure and ground state.", "Nearly all the compounds of Ra from which the hull is built are copies of like elements' compounds, so a missing competing phase is likelier than usual.", "In our tests on compounds of Rh, Ir, Pd, Pt or Au with oxygen or a halogen, the gap in r²SCAN was typically 30 to 50% narrower than HSE06's, which may itself be too wide.", "With spin–orbit coupling a gap in r²SCAN is usually too narrow, so it needn't be nearer the real one than the gap without."], "values": {"r²SCAN_gap_without_the_coupling_eV": 2.78, "r²SCAN_gap_with_the_coupling_eV": 2.64, "valence_top_at": "Z", "conduction_bottom_at": "M", "valence_spin_splitting_meV": 0, "valence_spin_splitting_coefficient_α_eV_Å": 0, "conduction_spin_splitting_meV": 0, "conduction_spin_splitting_coefficient_α_eV_Å": 0}, "structure": {"cell": {"a": 6.946, "c": 5.987}, "sites": [["Ra", "2a", 0, 0, 0], ["La", "4h", 0.1759, 0.6759, 0.5], ["Pt", "2d", 0, 0.5, 0], ["O", "2b", 0, 0, 0.5], ["O", "8k", 0.3611, 0.8611, 0.2492]], "relaxed_in": "r²SCAN", "starting_structure": "a guess, made by putting other elements into another crystal's structure, with its cell estimated from like compounds, by learned potentials and a fit to DFT's volumes"}, "ground_state": {"method": "r²SCAN", "program": "dft", "energy_above_hull_meV_per_atom": 0, "magnetic_order": "none"}, "notes_on_the_results": {"notes": ["Without the coupling, neither edge is a threefold level that lies clear of the other bands, so no split-off energy is given."]}, "run_times": {"this_property": ["r²SCAN+SOC single point with band energies (18 atoms, 36 k-points, with a search for the band edges over many further k-points): 3.7 min on 16 vCPUs (Intel Xeon)."]}}